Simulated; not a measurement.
{"formula": "CsGeI3", "space_group": "R3m", "property": "spontaneous polarisation and its reversal", "method": {"name": "r²SCAN+rVV10, by the Berry phase along a path from a relaxed non-polar structure, at 0 K", "program": "The DFT code, with our own scripts for that structure, the path, the branch and the barrier", "known_error": "In our tests on 22 ferroelectric phases, the polarisation at 0 K was typically 28% from the one measured at finite temperature and usually too high, by half or more in all five with barriers under 5 meV per atom. At worst it was 6.6 times the measured one in SrBi₂Ta₂O₉ and 3.5 times in Sn₂P₂S₆, or 1.9 and 2.3 times other published values, which we took up only after seeing those misses. No measurement tests the barrier or the field."}, "notes": ["The polarisation is the change from the reference, a non-polar structure halfway to the reversed crystal, on the one branch that the Berry phase follows over 5 points of a path from there to the crystal, which are interpolated and not relaxed. It is the charge that this route carries, and one that moves other atoms, or turns whole molecules, can give another size or the opposite sign.", "The reference was relaxed with its symmetry held, and is given with its own axes, origin and order of sites.", "The shifts of the crystal's sites run from the reference to the crystal, and are measured from the mean of the I atoms.", "The reference is the top of the path. Another route could be easier.", "The ideal field comes from the path's steepest slope of the energy against the polarisation, with the whole crystal turning over at once. Real crystals switch at far lower fields, by moving the walls between domains, if they don't break down first.", "References were sought only in the crystal's primitive cell. An antipolar order that needs a larger cell wasn't tried, and could lie far lower, even below the crystal.", "The values leave out spin–orbit coupling."], "caution": "The crystal's structure or ground state is in some doubt; see the notes after the results.", "values": {"spontaneous_polarisation_μC_per_cm2": 16.9, "switching_barrier_upper_bound_meV_per_atom": 8.3, "polar_well_depth_upper_bound_meV_per_atom": 8.3, "ideal_switching_field_upper_bound_MV_per_cm": 3.1, "its_components_along_the_axes_μC_per_cm2": {"c": -16.9}, "quanta_between_branches_μC_per_cm2": {"c": 80.1}, "shifts_along_the_polarisation_Å": {"Cs": 0.04, "Ge": 0.37, "I": 0.0}, "reference_band_gap_eV": 0.45, "reference_energy_above_the_crystal_meV_per_atom": 8.3, "reference_structure": {"space_group": "Pm-3m", "cell": {"a": 5.877}, "sites": [["Cs", "1a", 0, 0, 0], ["Ge", "1b", 0.5, 0.5, 0.5], ["I", "3c", 0, 0.5, 0.5]]}}, "structure": {"cell": {"a": 8.323, "c": 10.508}, "sites": [["Cs", "3a", 0, 0, 0], ["Ge", "3a", 0, 0, 0.4681], ["I", "9b", 0.1657, 0.8343, 0.3367]], "relaxed_in": "r²SCAN+rVV10", "starting_structure": "a measured one from the Crystallography Open Database"}, "ground_state": {"method": "r²SCAN+rVV10", "program": "dft", "energy_above_hull_meV_per_atom": 0, "magnetic_order": "none"}, "notes_on_the_results": {"notes": ["The path has a gap at every point that was calculated.", "The remaining notes are on the crystal's structure and ground state.", "At its size, the gap in r²SCAN+rVV10 is typically 20 to 40% too narrow, by our tests, and can be under half the real one."]}, "run_times": {"this_property": ["r²SCAN+rVV10 relaxation, 2 runs (5 atoms): 11 s (196 k-points, 4 steps) and 23 s (108 k-points, 5 steps) on 4 vCPUs.", "r²SCAN+rVV10 single point with band energies, 2 runs (5 atoms, 108 k-points): 8 s (bands at 24 k-points) and 14 s (bands at 111 k-points) on 4 vCPUs (Intel Xeon).", "r²SCAN+rVV10 single point with Berry-phase polarisation, 5 runs (5 atoms, 7×7×7 k-mesh): 9 to 13 s each on 4 vCPUs, summing to 56 s.", "Together these used 7.5 vCPU-minutes."]}}